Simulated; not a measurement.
{"formula": "NaF", "space_group": "Fm-3m", "property": "sound speeds, the Debye temperature, and rough estimates of the thermal conductivity", "method": {"name": "Christoffel's equation for sound, starting from the crystal as relaxed in r²SCAN", "program": "VASP 6.6.1", "run_in": "r²SCAN", "by_quantity": ["Debye temperature, longitudinal speed of sound, transverse speed of sound: r²SCAN, from the elastic constants"], "in_general": "The elastic constants, from strained cells in the ground state's own method, give the speeds and the Debye temperature. Cahill's model gives the conductivity of a glass, and Slack's formula a rough one for the crystal, with no scattering calculated and the anharmonicity guessed from Poisson's ratio. In our test on 51 measured crystals, with r²SCAN's elastic constants, Slack's was typically off by a factor of 2.6, either way. The ground state's own program gives the stresses. Our own scripts fit the elastic constants to them, and apply the published formulas."}, "values": {"longitudinal_sound_speed_of_a_polycrystal_in_km/s": 5.99, "shear_sound_speed_of_a_polycrystal_in_km/s": 3.54, "Debye_mean_of_the_sound_speeds_in_km/s": 3.9, "highest_sound_speed_in_any_direction_in_km/s": 6.49, "lowest_sound_speed_in_any_direction_in_km/s": 3.18, "acoustic_impedance_of_a_polycrystal_in_MRayl": 17.4, "Debye_temperature_from_the_elastic_constants_in_K": 507, "least_lattice_thermal_conductivity_at_300_K_by_Cahill's_model_in_W/(m_K)": 1.17, "lattice_thermal_conductivity_at_300_K_by_Slack's_formula_in_W/(m_K)": 21.4}, "structure": {"cell": {"a": 4.578}, "sites": [["Na", "4a", 0, 0, 0], ["F", "4b", 0.5, 0.5, 0.5]], "relaxed_in": "r²SCAN", "starting_structure": "a measured one from the Crystallography Open Database"}, "notes_on_the_results": {"notes": ["Sound, from the elastic constants by VASP's r²SCAN: in a polycrystal 5.99 km/s lengthwise and 3.54 in shear, from a bulk modulus of 55.6 GPa, a shear modulus of 36.5 GPa and a density of 2.91 g/cm³. Its acoustic impedance is 17.4 MRayl.", "The three waves' speeds in km/s are 6.49, 3.18 and 3.18 along a. Over all directions they range from 3.18 to 6.49.", "Debye temperature: 507 K, from a mean speed of 3.90 km/s, which is over the single crystal's directions and weights the slowest waves most.", "Cahill's model gives 1.17 W/(m K) at 300 K for the conductivity that its lattice would have as a glass, which is roughly the least that it could have.", "Slack's formula gives 21 W/(m K) at 300 K, for 2 atoms in the primitive cell and a Grüneisen parameter of 1.41, which is only guessed from Poisson's ratio, 0.23. No scattering of phonons was calculated."]}, "run_times": {"this_calculation": ["The learned potential PET-OMat, finite-difference Hessian to precondition DFT's relaxation, 2 runs (2 atoms): 1 s each on 4 vCPUs (AMD EPYC).", "VASP, r²SCAN relaxation in a fixed cell for the elastic constants, 2 runs (2 atoms, 9×9×9 k-mesh, 1 step): 26 to 32 s each on 4 vCPUs (AMD EPYC).", "Together these used 4.0 vCPU-minutes."]}}